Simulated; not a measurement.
{"formula": "Cr2GaC", "space_group": "P6_3/mmc", "property": "magnetic moments under pressure", "method": {"name": "r²SCAN, from cells of slightly less and more volume with the shape and atoms relaxed, at 0 K", "program": "dft", "known_error": "In our tests of r²SCAN on three strongly magnetic metals, the net moment's fall with pressure was within 12% of the measured one in two of them, but three times too small in YFe₂, and in 29 crystals whose d ln m/d ln V was 1 or more, another meta-GGA found no magnetic order in half, and typically differed by a factor of two in the rest."}, "notes": ["r²SCAN can give V, Cr or Mn moments that are too large, or that the real metal lacks, and may then make it far too soft. In one test, on ten metals in which a third or more of the atoms were of those elements and had at least 1 μB, three bulk moduli were 24 to 43% below the measured ones, and the rest within 18%.", "The remaining notes are on the crystal's structure and ground state.", "r²SCAN can give a metal moments that are too large, or that the real one lacks, and can choose the wrong order."], "values": {"log_moment_slope_with_log_volume": 1.25, "hydrostatic_bulk_modulus_GPa": 147}, "measured": ["The measured bulk modulus is 188 GPa, by x-ray diffraction under pressure, on a polycrystal (Manoun et al., Journal of Alloys and Compounds, 2010).", "Crystals usually soften as they warm, so a modulus that is measured at room temperature tends to lie below the true one at 0 K.", "Measured: bulk modulus 188 GPa (MAX phase)."], "structure": {"cell": {"a": 2.963, "c": 12.474}, "sites": [["Cr", "4f", "1/3", "2/3", 0.5834], ["Ga", "2c", "1/3", "2/3", 0.25], ["C", "2a", 0, 0, 0]], "relaxed_in": "r²SCAN", "starting_structure": "a calculated one from the Materials Project"}, "ground_state": {"method": "r²SCAN", "program": "dft", "energy_above_hull_meV_per_atom": 0, "magnetic_order": "antiferromagnetic"}, "notes_on_the_results": {"notes": ["With 2% less and more volume (steps of 0.02 in ln V), and the shape and atoms relaxed, in the same magnetic order, the pressure changes by +3.08 and −2.80 GPa, which is a bulk modulus of 147 GPa. Each 1% of volume changes a by 0.33% and c by 0.35%.", "The integral of the spin density's size, which is 1.19 μB per atom, changes by −2.53% when squeezed and by +2.47% when stretched, so d ln m/d ln V is 1.25."]}, "run_times": {"this_property": ["r²SCAN relaxation in a fixed cell, 5 runs (8 atoms, 1,156 k-points, spin-polarised): from 17 s (1 step) to 88 s (3 steps) on 16 vCPUs (AMD EPYC), summing to 5.6 min."]}}